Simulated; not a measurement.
{"formula": "Ni3ZnGa2", "space_group": "P4/mmm", "property": "electric field gradients and quadrupole couplings", "method": {"name": "r²SCAN", "program": "our DFT code", "known_error": "In our tests on 74 crystals, 83 quadrupole couplings of various elements lay typically 10% from the measured ones, and within 25% four times in five, though small ones can be far off."}, "notes": ["The gradients are for atoms at rest. Vzz is the tensor's principal value of largest size. A coupling is the size of eQVzz/h, for the isotope's tabulated quadrupole moment Q (Stone, IAEA, INDC(NDS)-0833, 2021). A site's number counts its element's sites in the structure's order."], "caution": "Some of these results are doubtful; see the notes after them.", "values": {"sites": {"Ni1": {"Vzz_1e21_V_per_m2": -0.36, "asymmetry": 0.0, "isotope": "61Ni", "quadrupole_coupling_size_MHz": 1.42, "highest_NQR_line_MHz": 0.709}, "Ni2": {"Vzz_1e21_V_per_m2": -0.25, "asymmetry": 0.0, "isotope": "61Ni", "quadrupole_coupling_size_MHz": 0.97, "highest_NQR_line_MHz": 0.485}, "Zn": {"Vzz_1e21_V_per_m2": 0.51, "asymmetry": 0.0, "isotope": "67Zn", "quadrupole_coupling_size_MHz": 1.51, "highest_NQR_line_MHz": 0.453}, "Ga": {"Vzz_1e21_V_per_m2": -0.4, "asymmetry": 0.0, "Vzz_axis": "along c", "isotope": "69Ga", "quadrupole_coupling_size_MHz": 1.67, "highest_NQR_line_MHz": 0.835}}}, "structure": {"cell": {"a": 2.874, "c": 8.578}, "sites": [["Ni", "1a", 0, 0, 0], ["Ni", "2g", 0, 0, 0.3291], ["Zn", "1d", 0.5, 0.5, 0.5], ["Ga", "2h", 0.5, 0.5, 0.1687]], "relaxed_in": "r²SCAN", "starting_structure": "a calculated one from the Alexandria database"}, "ground_state": {"method": "r²SCAN", "program": "our DFT code", "energy_above_hull_meV_per_atom": 25, "magnetic_order": "none"}, "notes_on_the_results": {"notes": ["By Löwdin's projections, Ga's p orbital along the axis of Vzz holds 0.93 electrons, and the two across it 0.83 each on average. These counts move charge from anions to cations, so they compare only between sites with like neighbours, and to about 0.03 electron. So small an imbalance says little about the gradient.", "The gradient at Ni1 and Ni2 is less sure than the known error says. In our repeats of gradients over 0.3 × 10²¹ V/m² that passed our other checks, our DFT code's and VASP's sizes differed by over a quarter at 17 of 48 sites of Ni and 12 of 44 of Ir, against 4% of all others.", "At Ni1, Ni2 and Zn, a coarser mesh of k-points may change the gradient by up to a quarter, or by 0.04 × 10²¹ V/m² where it is small."]}, "run_times": {"this_property": ["Our DFT code, r²SCAN single point with electric field gradients (6 atoms, 5,488 k-points): 27 s on 16 vCPUs (Intel Xeon).", "Our DFT code, r²SCAN single point with electric field gradients (6 atoms, 2,560 k-points): 16 s on 4 vCPUs (AMD EPYC).", "Our DFT code, r²SCAN single point (6 atoms, 1,152 k-points): 42 s on 4 vCPUs (Intel Xeon).", "Together these used 11 vCPU-minutes."]}}